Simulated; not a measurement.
{"fragment": "Rh(C2H4)(acac)", "formula": "RhC7H11O2", "abbreviations": {"acac": "acetylacetonate, C5H7O2"}, "face": "Rh(111)", "about": "Part of a network of reactions for the thermal atomic layer deposition of Rh on itself. The slab was cut from the crystal at rev-vdW-DF2's lattice (a = 3.811 Å), and is 6.6 Å thick, with its lowest 50% of atoms held. In rev-vdW-DF2's tests of this slab with Cl, CO and an adatom, a finer k-mesh than the energies' moved an energy of adsorption by up to 0.01 eV (0.6%), a wider cell (where the site was the same) by 0.04 eV (2.1%), and more held layers by 0.06 eV (3.0%), where the percentages are of those energies' mean size. The clean slab has no moment in rev-vdW-DF2, but r²SCAN+rVV10 has a magnetic state that is 3 meV an atom lower, which isn't used.", "method": "Plane-wave PAW DFT. rev-vdW-DF2 made the structures and vibrations, from starts that learned potentials proposed, and r²SCAN+rVV10, optB88-vdW and RPBE are single points on those structures. optB88-vdW is close kin to rev-vdW-DF2, so their agreement shows little, and RPBE has no dispersion, so it binds large fragments too weakly. A star marks what is adsorbed. Each fragment is alone in its cell on a clean face, where a film that grows is crowded and rough. Energies are electronic, with no zero-point energy unless they say so. The slab is Rh100, with its lowest 50 atoms held, in a cell of 1.57 nm² by 25 Å, with a dipole correction. Its k-mesh is 2×2 shifted for structures and 3×3 for energies, which are extrapolated from a Gaussian smearing of 0.2 eV. Each energy had a search for lower electronic states. rev-vdW-DF2's also tested for a magnet, and the other methods have spin only where it found one. Free molecules and solids were relaxed in rev-vdW-DF2 too, in cells and meshes of their own, and each method has one cutoff for them and the slab. Atoms count as bonded within 1.22 times the sum of their covalent radii plus 0.1 Å, and hollows of different stacking aren't told apart. Wavenumbers are with the slab held still, so by the reduced mass the stretch of a bond to one of its atoms is too low, by up to about half where that atom is much the lighter.", "search": "The learned potential PET-MAD relaxed 112 starts, which were made by docking it at random sites. It then tried 96 changes to the lowest. Another learned potential relaxed 144 more starts. DFT relaxed 4 of the proposed structures.", "known_errors": ["Against 9 binding energies of H, O and small molecules on Ru, Rh and Ir, derived from measurements, the mean absolute error was 0.33 eV (29% of the mean size) in rev-vdW-DF2, 0.49 (43%) in r²SCAN+rVV10, 0.33 (29%) in optB88-vdW and 0.29 (25%) in RPBE. In rev-vdW-DF2, all of them were too strong. RPBE's error is mostly that of NH₃ and two alkanes, which it binds too weakly or not at all. In rev-vdW-DF2, 7 differences between them of over 0.2 eV (0.61 on average) were 25% off, and 100% had the right sign. So rev-vdW-DF2 missed our pass mark (0.2 eV and 25%, with differences under 50% off and 85% right in sign). Trends between faces are barely tested. No measured case had a halogen, a precursor or a large ligand, or was on Mo or a compound.", "In all 26 whole reactions that were checked against tabulated enthalpies (of metal halides, carbonyls and RuO₄), all four methods put the way from the gaseous precursor to the film too far uphill, by a mean 1.6 to 1.9 eV a molecule (47% to 57% of the mean size). Their spread doesn't show this error, and how it's shared among the steps is unknown.", "A random 75 early fragments were searched again, about three times as hard and from another seed. In rev-vdW-DF2 that found a state over 0.1 eV lower (3% of a mean formation energy) in 6 of them, by at most 0.8 eV. The larger ones among them had had about 50 to 65 starts on PET-MAD, where later ones have 112."], "first_starts_that_became_something_else_on_PET-MAD": {"Rh(CH3C(O)CC(CH3)O)(C2H4)* + H*": 2, "RhH(CH2CH)(acac)*": 2, "Rh(CH2CH)(acac)* + H*": 1}, "formation_energy_eV": {"reaction": "Rh(solid) + 7 CH4(g) + 2 H2O(g) → Rh(C2H4)(acac)* + 10.5 H2(g)", "rev-vdW-DF2": 6.4, "r²SCAN+rVV10": 6.76, "optB88-vdW": 6.18, "RPBE": 9.63, "range": "3.45 eV, 48% of their mean size (0.58 eV without RPBE)", "signs": "agree"}, "in_rev-vdW-DF2": {"bonded": "Rh to 3 Rh; C to 1 Rh (×3); O to 1 Rh", "bonds_to_the_slab_Å": {"Rh1–Rh(s)": [2.46, 2.57, 2.71], "C2–Rh(s)": [2.12], "C12–Rh(s)": [2.29], "O13–Rh(s)": [2.16], "C14–Rh(s)": [2.18]}, "own_bonds_Å": {"Rh1–C5": 2.07, "C2–C5": 1.47, "C8–C12": 1.51, "Rh1–O13": 2.12, "C12–O13": 1.33, "C12–C14": 1.47, "C14–C16": 1.46, "C16–C17": 1.51, "Rh1–O21": 2.15, "C16–O21": 1.26}, "bader_charge_e": -0.21, "bader_charges_e": {"Rh1": 0.49, "C2": -0.13, "C5": -0.11, "C8": 0.02, "C12": 0.59, "O13": -1.02, "C14": -0.11, "C16": 0.82, "C17": 0.01, "O21": -1.09}, "work_function_eV": {"clean": 5.42, "with_it": 4.54}, "d_band_centre_of_the_bonded_atoms_when_clean_eV": -1.77, "largest_move_of_a_slab_atom_Å": 0.23, "wavenumbers_cm-1": "55 64 73 90 109 126 148 151 155 172 181 200 223 233 238 248 316 383 404 432 465 479 532 591 599 636 735 794 862 896 929 967 975 983 984 997 1037 1078 1133 1179 1185 1279 1316 1335 1340 1368 1377 1399 1401 1409 1420 1486 2733 2860 2883 2900 2933 2967 2997 3002 3010 3015 3032", "poses_and_their_eV_above_it_on_the_structures_mesh": [["Rh to 3 Rh; C to 1 Rh (×3); O to 1 Rh", 0.0], ["Rh to 3 Rh; C to 1 Rh (×2); O to 1 Rh", 0.02], ["Rh to 4 Rh; C to 1 Rh (×2)", 0.28]], "structure_Å": "Rh1 0.00 0.00 2.05; C2 -2.58 -1.62 2.07; H3 -2.52 -2.71 2.24; H4 -3.65 -1.28 2.10; C5 -1.69 -0.81 2.92; H6 -2.18 0.07 3.37; H7 -1.10 -1.40 3.65; C8 3.59 2.37 2.96; H9 3.99 3.36 2.66; H10 4.34 1.60 2.74; H11 3.41 2.39 4.05; C12 2.28 2.07 2.28; O13 1.97 0.78 2.24; C14 1.26 3.13 2.27; H15 1.67 4.11 2.54; C16 -0.03 2.90 2.91; C17 -0.80 4.09 3.41; H18 -1.87 3.97 3.20; H19 -0.44 5.03 2.97; H20 -0.68 4.15 4.51; O21 -0.53 1.76 3.16; Rh(s) -1.66 -1.14 0.23; Rh(s) 1.04 -1.19 0.02; Rh(s) -0.35 1.22 -0.06; Rh(s) 2.43 1.20 0.17; Rh(s) 1.02 3.52 0.14"}, "run_times": ["a search for a fragment's poses with the learned potential PET-MAD (121 atoms): 1,109 s on 16 vCPUs (AMD EPYC).", "relaxations with a learned potential, and not DFT (121 atoms): 32 s on one shared H100.", "rev-vdW-DF2 relaxation of a slab, 5 runs (100 to 121 atoms): 59 to 679 s each on 16 vCPUs (AMD EPYC).", "rev-vdW-DF2 single point on a slab, with a search for lower electronic states, 4 runs (100 to 121 atoms): 37 to 1,494 s each on 16 vCPUs (AMD EPYC).", "r²SCAN+rVV10 single point on a slab, with a search for lower electronic states, 2 runs (100 to 121 atoms): 352 to 544 s each on 16 vCPUs (AMD EPYC).", "optB88-vdW single point on a slab, with a search for lower electronic states, 2 runs (100 to 121 atoms): 75 to 179 s each on 16 vCPUs (AMD EPYC).", "RPBE single point on a slab, with a search for lower electronic states, 2 runs (100 to 121 atoms): 57 to 171 s each on 16 vCPUs (AMD EPYC).", "rev-vdW-DF2 force constants of an adsorbate by finite differences in the DFT code, 4 runs (121 atoms): 1,102 to 1,619 s each on 16 vCPUs (AMD EPYC)."]}